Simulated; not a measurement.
{"formula": "Pd8Bi2As", "space_group": "C2/m", "property": "orbital make-up of the electronic states", "method": {"name": "r²SCAN, with Löwdin's projections of the states", "program": "our DFT code", "known_error": "In our tests on 61 crystals, our DFT code and VASP agreed within 0.05 eV on a centre and 1 point on a share nine times in ten, but another choice of orbitals often changes a share by 10 to 60% of itself, and typically moves a centre by 0.1 eV, or by 0.3 for an early metal's d and 0.7 for a metal's p."}, "notes": ["Our DFT code projects the states on free atoms' orbitals, made orthogonal by Löwdin's method, and our own script averages over energy, so counts and shares are approximate.", "A shell's centre is the mean energy of the middle 80% of its filled states, over all its element's atoms, and its marks are the means around their 10% and 90% points. Its count includes its share of the bonds, so a formally empty shell has one too.", "Energies are from the Fermi level, and states are counted down to −12 eV, or −17 for Bi 6s, Bi 6p, As 4s and As 4p. A shell may have gaps between its marks, so its centre is a mean and needn't be a level. Weight in a distant band can pull a mark far out, and the centre too.", "Densities of states are of both spins, and are converged to about 5%, except beside narrow peaks and in dips. Those at the Fermi level are averaged over about 0.1 eV, so beside a steep edge they take in its tail.", "The rest of the states lies in shells that aren't named, such as most elements' outer s, or in no orbital, as between the atoms. Most metals' empty p shells aren't projected on, so their neighbours' counts and shares take in part of that weight.", "These states are calculated without spin–orbit coupling, which would split Bi 6p."], "structure": {"cell": {"a": 14.985, "b": 4.458, "c": 5.763, "beta": 102.04}, "sites": [["Pd", "4i", 0.0842, 0, 0.4148], ["Pd", "4i", 0.1515, 0, 0.9127], ["Pd", "4i", 0.332, 0, 0.797], ["Pd", "4i", 0.4786, 0, 0.2328], ["Bi", "4i", 0.3017, 0, 0.3192], ["As", "2a", 0, 0, 0]], "relaxed_in": "r²SCAN", "starting_structure": "a calculated one from the Alexandria database"}, "values": {"filled_shells": {"Pd 4d": {"electrons_per_atom": 9.3, "centre_eV": -2.75, "lower_mark_eV": -4.7, "upper_mark_eV": -1.1}, "Bi 6s": {"electrons_per_atom": 1.7, "centre_eV": -11.21, "lower_mark_eV": -12.4, "upper_mark_eV": -3.3}, "Bi 6p": {"electrons_per_atom": 3.1, "centre_eV": -3.96, "lower_mark_eV": -5.9, "upper_mark_eV": -0.7}, "As 4s": {"electrons_per_atom": 1.6, "centre_eV": -12.14, "lower_mark_eV": -12.8, "upper_mark_eV": -4.9}, "As 4p": {"electrons_per_atom": 3.4, "centre_eV": -4.97, "lower_mark_eV": -6.2, "upper_mark_eV": -1.1}}, "states_at_the_fermi_level_per_eV_per_atom": 0.47, "mean_states_per_eV_per_atom_in_ranges_from_the_fermi_level": {"−1.5 to 0 eV": 0.99, "−0.3 to 0 eV": 0.44, "0 to 0.3 eV": 0.39, "0 to 1.5 eV": 0.35}, "shares_at_the_fermi_level_percent": {"Pd 4d": 54, "Bi 6p": 19, "As 4p": 8, "Bi 6s": 3, "As 4s": 2, "the rest": 13}, "states_at_the_fermi_level_per_eV_per_atom_of_its_element": {"Pd 4d": 0.35, "Bi 6s": 0.077, "Bi 6p": 0.49, "As 4s": 0.13, "As 4p": 0.43}}, "ground_state": {"method": "r²SCAN", "program": "our DFT code", "energy_above_hull_meV_per_atom": 37, "magnetic_order": "none"}, "notes_on_the_results": {"notes": ["Within 1.5 eV of the Fermi level the density of states, per eV and atom and averaged over about 0.1 eV, is highest (1.87) at the lower end of that range. Within 1.5 eV of the Fermi level it is lowest (0.31) at +1.15 eV.", "The remaining notes are on the crystal's structure and ground state.", "Another structure of this formula, one built by analogy with a form of Pt₈In₂As, in space group P4/mmm, lies 31 meV per atom below the crystal."]}, "run_times": {"this_property": ["Our DFT code, r²SCAN single point with density of states (11 atoms, 448 k-points, 3,072-point k-mesh for the density of states): 2.2 min on 16 vCPUs (Intel Xeon)."]}}